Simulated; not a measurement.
{"formula": "Cu2In2O5", "space_group": "P2/c", "property": "effective masses", "method": {"name": "r²SCAN without spin–orbit coupling or phonons, as the bare bands' conductivity masses, averaged over each edge's carriers at 300 K", "program": "The DFT code and BoltzTraP2 26.3.1", "known_error": "We have no test on magnets or on bands as narrow as its holes', whose masses depend strongly on the functional, and whose real carriers often hop as small polarons."}, "notes": ["A carrier's mass is the harmonic mean over directions.", "The distance to the next band is the least at one k-point, among the states within 0.1 eV of the edge.", "A density-of-states mass is that of one band with both spins which would hold as many carriers.", "Spin–orbit coupling on its heavy atoms can change the masses markedly.", "The moments are held in their order, which a real crystal may have lost at 300 K. Another order, even of nearly the same energy, can halve or double a heavy mass.", "Coordinates of k are in the reciprocal axes of the conventional cell.", "The remaining notes are on the crystal's structure and ground state.", "r²SCAN can choose the wrong magnetic order, or give one to a crystal that really has none."], "caution": "Some of these results are doubtful; see the notes after them.", "values": {"electron_mass_mₑ": 0.33, "electron_masses_by_direction_mₑ": {"at 3° from the normal to the bc plane": 0.28, "along b": 0.36, "at 3° from c": 0.39}, "electron_density_of_states_mass_mₑ": 0.31, "effective_density_of_conduction_states_at_300_K_per_cm3": 4.2e+18, "conduction_bottom_at": "Γ", "distance_to_the_next_conduction_band_of_its_spin_eV": 0.29, "distance_to_the_conduction_bottom_of_the_other_spin_eV": 0.0, "hole_mass_mₑ": 6.5, "hole_masses_by_direction_mₑ": {"along c": 2.9, "along b": 12, "normal to the bc plane": 39}, "hole_density_of_states_mass_mₑ": 6.0, "effective_density_of_valence_states_at_300_K_per_cm3": 3.7e+20, "valence_top_at": "zone-boundary point k = (0.5, 0.5, 0)", "distance_to_the_next_valence_band_of_its_spin_eV": 0.05, "distance_to_the_valence_top_of_the_other_spin_eV": 0.01}, "structure": {"cell": {"a": 13.386, "b": 3.296, "c": 10.577, "beta": 113.24}, "sites": [["Cu", "4g", 0.053, 0.0948, 0.4112], ["Cu", "4g", 0.4468, 0.4114, 0.3581], ["In", "4g", 0.165, 0.4574, 0.7459], ["In", "4g", 0.3354, 0.0364, 0.5811], ["O", "2e", 0, 0.4429, 0.25], ["O", "2f", 0.5, 0.0646, 0.25], ["O", "4g", 0.0973, 0.0406, 0.1025], ["O", "4g", 0.1938, 0.0423, 0.3941], ["O", "4g", 0.3064, 0.4766, 0.2007], ["O", "4g", 0.4027, 0.4569, 0.0051]], "relaxed_in": "r²SCAN", "starting_structure": "a calculated one from the Alexandria database"}, "ground_state": {"method": "r²SCAN", "program": "dft", "energy_above_hull_meV_per_atom": 25, "magnetic_order": "ferrimagnetic"}, "notes_on_the_results": {"notes": ["The gap of these bands, 1.05 eV, is well under HSE06's, 2.46, but HSE06 can overstate the gaps of such compounds, so either may be the nearer.", "The remaining notes are on the crystal's structure and ground state.", "Its opposed Cu moments are equal, as in an antiferromagnet, and it counts as ferrimagnetic only because no symmetry relates their sites.", "Without a U, the gap in r²SCAN of a compound with moments on an open d shell can be several times too narrow."]}, "run_times": {"this_property": ["r²SCAN single point with band energies, 8 runs (36 atoms, 96 k-points, spin-polarised): from 44 s (bands at 42 k-points) to 2.5 min (bands at 284 k-points) on 16 vCPUs (AMD EPYC), summing to 14 min.", "BoltzTraP2, band interpolation and Boltzmann transport (36 atoms, 14 bands, 716 irreducible k-points): 24 s on 4 vCPUs (AMD EPYC).", "Together these used 3.9 vCPU-hours."]}}